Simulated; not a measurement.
{"material": "amorphous SiO₂/largely crystalline HfO₂ with an oxide layer of 75% B and 25% Ba", "family": "dipole layers between amorphous silica and largely crystalline hafnia", "design": {"dopant": "B", "codopant": "Ba", "share": 25}, "added_cations_1e14_per_cm2": {"B": 5.44, "Ba": 1.81}, "method": "Learned potentials made this structure. NEP89 quenched the two films, and PET-MAD relaxed them, and then, with every mass set to 25 u, melted the middle of the stack at 5000 K, held it at 3200 K for 4.5 ps, cooled it to 1400 K in 9 ps and then to 100 K, and relaxed it. r²SCAN at 500 eV (PAW, Γ point, dipole correction) then relaxed it for up to 12 steps, towards 0.12 eV/Å. Atoms tagged 0 stayed where the potentials put them, and those tagged 2 moved as one body. The undoped stacks' and crystalline oxides' values were calculated beforehand in the DFT code, with the same PAW files. A threshold shift is the vacuum step of a blank, which is the same stack with a layer of HfO₂, less this stack's.", "check_against_measurements": "This method missed its check: for six elements, differences between mean shifts were 0.32 V off, where 0.25 was allowed and predicting no change gives 0.44. That supports a large change's direction, and not its size. The other quantities are unchecked. No measured shift was compared for B. No measured shift was compared for Ba.", "limits": "There is no silicon channel, gate metal or fixed charge, and the layer was put at the interface by hand. The potentials have no explicit long-range electrostatics. PET-MAD's energies favour large dipoles more than r²SCAN's do, so it probably exaggerates differences between layers. The slab's free faces can set its gap. The melt's height is fixed by an assumed volume for each oxide, which the added thickness mostly repeats.", "note": "This is one small glass. Its step scatters from glass to glass by 0.6 to 1.2 V, depending on the layer, so only the mean of many is a prediction. A state's shares are as the DFT code divides it among the atoms, and another division would give other shares.", "zero_of_the_shifts": "The blank only adds HfO₂ to HfO₂, which should shift nothing, yet its vacuum step lies 0.26 ± 0.05 V from that of the stack with no layer, for an unknown cause. So the zero of these shifts is unsure by about that much, and those from the blank were mostly more negative than the measured ones.", "threshold_shift_of_all_cells_V": {"mean": -0.662, "standard_error": 0.083, "cells": 128, "mean_from_the_stack_with_no_layer": -0.397}, "r2SCAN": {"vacuum_step_hafnia_less_silica_eV": 0.085, "slab_gap_eV": 3.901, "highest_filled_state_shares": {"O": 0.95, "Si": 0.01, "Hf": 0.03, "B": 0.0, "Ba": 0.0}, "lowest_empty_state_shares": {"O": 0.71, "Si": 0.26, "Hf": 0.01, "B": 0.01, "Ba": 0.02}, "threshold_shift_V": -1.585, "largest_force_left_eV_per_angstrom": 0.103, "dopants": {"B": {"effective_coordination_number": 3.11, "oxygen_bond_angstrom": 1.39, "share_of_its_oxygens_on_Si": 0.32, "share_of_its_oxygens_on_Hf": 0.68}, "Ba": {"effective_coordination_number": 5.82, "oxygen_bond_angstrom": 2.687, "share_of_its_oxygens_on_Si": 0.5, "share_of_its_oxygens_on_Hf": 0.5}}, "Si_O_Si_bridges": 43, "oxygens_on_one_Si": 10, "O_O_bonds": 0}, "structure_from_the_learned_potentials": {"cell_angstrom": [10.5, 10.5, 29.0], "elements": "O Si O O O O Si O O O Si O O O Si O O Si O Si O Si O O O Si O Si Si O Si Si O O O O Si O O O O O Si O O O O O Si Si Si Si O O O O O O O O Si O O Si Si Si O O Si O Si O O Hf O Hf Hf Hf Hf O Hf O Hf Hf O O Hf O Hf O Hf O Hf O O Hf O O O Hf O Hf O O O O O O O O O O Hf O O O O O O O O O O O Hf Hf Hf O Hf O O Hf O O O O Hf O Hf O Hf O O O O O O O O O B Ba O O B B B O B Ba O B O", "tags": "0101000010011010010001010111010000100011110111101101010110111110100100111122112212211212121122221111122122211221212221111222122111121211122221211111111111111111111", "positions_angstrom": [[2.121, 7.28, 5.236], [6.802, 8.231, 9.898], [10.264, 1.556, 7.972], [5.587, 1.295, 14.47], [2.691, 8.242, 7.726], [8.355, 8.876, 6.791], [4.831, 10.38, 6.12], [0.05, 10.174, 6.011], [7.185, 0.883, 12.375], [6.27, 8.581, 8.359], [0.687, 0.964, 6.748], [3.003, 9.295, 11.476], [1.138, 2.102, 9.951], [10.127, 7.461, 5.608], [1.932, 8.071, 11.455], [0.096, 8.623, 8.023], [5.405, 4.219, 6.386], [5.451, 5.704, 10.153], [1.073, 3.748, 7.576], [0.381, 2.865, 8.731], [3.674, 9.359, 5.542], [0.005, 4.28, 11.066], [3.021, 3.514, 5.713], [7.196, 5.505, 12.692], [0.8, 4.905, 5.253], [7.102, 9.28, 17.201], [7.199, 9.575, 15.662], [5.827, 1.618, 12.882], [0.868, 6.426, 5.82], [4.476, 1.065, 12.167], [1.425, 3.586, 6.001], [3.498, 0.993, 8.343], [4.831, 1.484, 5.646], [4.603, 10.494, 7.713], [7.293, 9.663, 10.502], [6.742, 6.724, 6.629], [9.913, 8.779, 6.561], [4.023, 2.496, 7.945], [3.397, 0.79, 9.905], [10.423, 2.966, 12.038], [8.659, 9.236, 12.696], [9.474, 5.407, 11.55], [6.857, 8.356, 6.873], [4.214, 5.045, 10.919], [2.734, 6.844, 12.132], [9.955, 3.907, 9.566], [6.885, 4.929, 10.351], [1.055, 6.288, 7.439], [2.867, 5.264, 11.804], [7.946, 5.771, 11.229], [1.317, 7.613, 8.329], [10.017, 8.756, 13.491], [0.813, 2.128, 5.598], [0.63, 8.412, 12.358], [2.126, 0.716, 7.49], [7.179, 0.209, 18.022], [1.75, 0.939, 12.07], [6.137, 9.443, 5.877], [9.626, 0.62, 11.183], [1.488, 7.587, 9.949], [3.175, 0.405, 11.445], [1.53, 4.804, 11.007], [3.083, 4.495, 13.179], [5.452, 5.758, 7.0], [8.225, 10.388, 11.644], [3.242, 7.932, 6.208], [4.287, 6.706, 6.393], [5.564, 7.322, 10.544], [4.372, 2.923, 6.402], [5.309, 5.519, 8.606], [0.45, 1.584, 11.346], [8.026, 7.232, 10.46], [2.961, 1.538, 18.853], [7.927, 5.996, 18.013], [2.594, 3.408, 21.742], [4.345, 4.822, 22.228], [3.576, 8.62, 16.335], [9.603, 3.491, 19.633], [4.344, 10.07, 22.242], [6.099, 5.934, 21.948], [5.868, 7.858, 19.769], [9.593, 3.405, 21.746], [0.844, 4.82, 22.228], [2.46, 3.302, 19.705], [2.803, 9.652, 18.086], [2.594, 0.682, 21.946], [9.422, 8.588, 19.628], [4.343, 8.696, 23.714], [2.523, 8.25, 19.574], [7.841, 3.447, 23.701], [4.656, 0.495, 18.498], [8.165, 8.208, 17.794], [9.595, 2.154, 23.33], [2.594, 8.656, 21.758], [4.341, 3.45, 23.699], [0.846, 10.068, 22.242], [0.865, 0.524, 16.413], [7.975, 7.233, 19.961], [9.715, 4.939, 18.148], [0.997, 6.049, 17.678], [4.098, 7.199, 20.122], [7.846, 4.82, 22.232], [0.844, 6.254, 23.759], [7.99, 10.084, 20.136], [4.345, 1.011, 23.758], [6.092, 3.41, 21.744], [6.092, 8.658, 21.758], [0.634, 2.161, 19.371], [8.164, 6.336, 15.944], [0.845, 1.01, 23.76], [0.847, 3.449, 23.699], [7.874, 4.538, 20.121], [2.595, 7.401, 23.338], [5.566, 2.194, 18.767], [7.85, 6.254, 23.762], [9.594, 0.677, 21.951], [6.097, 0.683, 21.948], [9.582, 10.372, 18.454], [6.032, 6.092, 18.767], [0.596, 7.356, 19.228], [0.975, 9.746, 20.081], [9.596, 5.932, 21.944], [9.593, 8.654, 21.757], [4.345, 6.256, 23.758], [6.045, 3.996, 19.373], [7.843, 10.068, 22.244], [6.095, 2.158, 23.329], [2.693, 7.18, 17.705], [3.873, 5.114, 14.876], [5.578, 8.77, 17.78], [4.217, 6.982, 15.344], [2.596, 2.159, 23.328], [4.53, 9.791, 20.098], [2.593, 5.935, 21.943], [0.888, 4.574, 20.164], [3.787, 3.681, 16.297], [1.107, 0.483, 18.416], [7.845, 1.009, 23.764], [9.596, 7.401, 23.338], [0.845, 8.696, 23.714], [6.096, 7.403, 23.339], [4.173, 4.368, 20.049], [7.84, 8.694, 23.715], [1.972, 5.111, 15.865], [4.588, 0.406, 16.454], [10.438, 9.959, 14.484], [7.068, 4.208, 17.594], [5.8, 4.772, 14.388], [2.023, 4.154, 17.91], [9.424, 7.45, 14.258], [0.927, 10.049, 15.47], [7.404, 2.154, 16.351], [1.922, 9.116, 15.445], [6.242, 3.197, 12.677], [9.332, 6.916, 15.554], [2.601, 4.185, 16.684], [6.406, 4.457, 13.234], [4.588, 9.536, 14.604], [8.33, 0.495, 18.998], [6.503, 7.749, 14.1], [8.458, 1.904, 19.132], [4.941, 0.215, 15.137], [10.409, 7.002, 16.371]]}, "structure_after_r2SCAN": {"cell_angstrom": [10.5, 10.5, 29.0], "elements": "O Si O O O O Si O O O Si O O O Si O O Si O Si O Si O O O Si O Si Si O Si Si O O O O Si O O O O O Si O O O O O Si Si Si Si O O O O O O O O Si O O Si Si Si O O Si O Si O O Hf O Hf Hf Hf Hf O Hf O Hf Hf O O Hf O Hf O Hf O Hf O O Hf O O O Hf O Hf O O O O O O O O O O Hf O O O O O O O O O O O Hf Hf Hf O Hf O O Hf O O O O Hf O Hf O Hf O O O O O O O O O B Ba O O B B B O B Ba O B O", "tags": "0101000010011010010001010111010000100011110111101101010110111110100100111122112212211212121122221111122122211221212221111222122111121211122221211111111111111111111", "positions_angstrom": [[2.121, 7.28, 5.236], [6.76, 8.228, 9.92], [10.264, 1.556, 7.972], [5.656, 1.376, 14.44], [2.691, 8.242, 7.726], [8.355, 8.876, 6.791], [4.831, 10.38, 6.12], [0.05, 10.174, 6.011], [7.166, 0.97, 12.286], [6.27, 8.581, 8.359], [0.687, 0.964, 6.748], [2.992, 9.317, 11.488], [1.138, 2.109, 9.947], [10.127, 7.461, 5.608], [1.892, 8.117, 11.47], [0.096, 8.623, 8.023], [5.405, 4.219, 6.386], [5.346, 5.736, 10.162], [1.073, 3.748, 7.576], [0.381, 2.865, 8.731], [3.674, 9.359, 5.542], [-0.082, 4.264, 11.1], [3.021, 3.514, 5.713], [7.07, 5.594, 12.771], [0.8, 4.905, 5.253], [7.209, 9.571, 17.362], [7.3, 9.802, 15.812], [5.824, 1.684, 12.865], [0.868, 6.426, 5.82], [4.466, 1.092, 12.172], [1.425, 3.586, 6.001], [3.498, 0.993, 8.343], [4.831, 1.484, 5.646], [4.603, 10.494, 7.713], [7.289, 9.636, 10.542], [6.742, 6.724, 6.629], [9.913, 8.779, 6.561], [4.023, 2.496, 7.945], [3.396, 0.79, 9.901], [10.356, 2.926, 12.03], [8.671, 9.361, 12.799], [9.327, 5.326, 11.592], [6.857, 8.356, 6.873], [4.047, 5.12, 10.853], [2.645, 6.89, 12.187], [9.951, 3.906, 9.564], [6.744, 4.929, 10.442], [1.055, 6.288, 7.439], [2.788, 5.313, 11.866], [7.818, 5.769, 11.302], [1.317, 7.613, 8.329], [10.058, 8.865, 13.559], [0.813, 2.128, 5.598], [0.579, 8.492, 12.34], [2.126, 0.716, 7.49], [7.298, 0.507, 18.174], [1.74, 0.962, 12.061], [6.137, 9.443, 5.877], [9.618, 0.603, 11.128], [1.484, 7.612, 9.95], [3.169, 0.427, 11.453], [1.424, 4.83, 11.136], [3.126, 4.589, 13.24], [5.452, 5.758, 7.0], [8.215, 10.418, 11.658], [3.242, 7.932, 6.208], [4.287, 6.706, 6.393], [5.482, 7.355, 10.52], [4.372, 2.923, 6.402], [5.309, 5.519, 8.606], [0.431, 1.574, 11.331], [7.95, 7.201, 10.486], [3.021, 1.749, 19.07], [8.011, 6.275, 18.253], [2.685, 3.668, 21.932], [4.435, 5.082, 22.417], [3.623, 8.676, 16.528], [9.674, 3.732, 19.822], [4.434, 10.329, 22.431], [6.189, 6.194, 22.137], [5.976, 8.163, 19.962], [9.684, 3.664, 21.936], [0.934, 5.079, 22.417], [2.556, 3.54, 19.896], [2.945, 9.893, 18.174], [2.684, 0.942, 22.135], [9.514, 8.87, 19.819], [4.434, 8.955, 23.903], [2.657, 8.555, 19.764], [7.931, 3.706, 23.89], [4.732, 0.754, 18.636], [8.264, 8.5, 17.984], [9.686, 2.413, 23.519], [2.684, 8.916, 21.947], [4.431, 3.71, 23.888], [0.936, 10.327, 22.431], [0.927, 0.563, 16.525], [8.081, 7.506, 20.141], [9.805, 5.218, 18.35], [1.049, 6.288, 17.905], [4.204, 7.493, 20.31], [7.937, 5.08, 22.421], [0.934, 6.514, 23.948], [8.024, 10.312, 20.312], [4.435, 1.271, 23.948], [6.182, 3.669, 21.933], [6.182, 8.917, 21.948], [0.702, 2.506, 19.258], [8.23, 6.596, 16.137], [0.935, 1.27, 23.949], [0.938, 3.708, 23.888], [7.972, 4.835, 20.307], [2.685, 7.661, 23.527], [5.607, 2.484, 18.93], [7.94, 6.513, 23.951], [9.684, 0.936, 22.14], [6.187, 0.942, 22.137], [9.67, 10.665, 18.688], [6.116, 6.383, 18.984], [0.698, 7.652, 19.399], [1.114, 10.048, 20.236], [9.686, 6.192, 22.133], [9.683, 8.913, 21.946], [4.435, 6.515, 23.947], [6.126, 4.265, 19.596], [7.933, 10.327, 22.433], [6.185, 2.418, 23.518], [2.794, 7.38, 17.917], [3.885, 5.247, 14.961], [5.666, 9.07, 17.924], [4.318, 7.077, 15.456], [2.686, 2.418, 23.517], [4.604, 10.052, 20.258], [2.684, 6.194, 22.132], [0.972, 4.79, 20.357], [3.93, 3.939, 16.493], [1.177, 0.731, 18.529], [7.935, 1.268, 23.953], [9.686, 7.66, 23.527], [0.935, 8.955, 23.903], [6.187, 7.663, 23.528], [4.255, 4.62, 20.254], [7.93, 8.954, 23.904], [2.068, 5.302, 16.032], [4.874, 0.898, 16.596], [10.585, 10.047, 14.516], [7.158, 4.504, 17.831], [5.805, 4.722, 14.511], [2.248, 4.52, 18.154], [9.505, 7.581, 14.386], [1.014, 10.099, 15.576], [7.07, 2.538, 16.488], [1.995, 9.15, 15.579], [6.175, 3.277, 12.66], [9.415, 7.116, 15.724], [2.759, 4.475, 16.906], [6.339, 4.493, 13.304], [4.654, 9.708, 14.948], [8.388, 0.767, 19.2], [6.616, 7.908, 14.354], [8.501, 2.154, 19.443], [5.06, 0.429, 15.325], [10.498, 7.206, 16.528]]}, "run_times": ["melt and quench of 2 cells with the learned potential PET-MAD, 64 runs (163 atoms): 2,264 to 5,945 s each on 4 vCPUs (AMD EPYC, Intel Xeon).", "r²SCAN relaxation, 128 runs (163 atoms): 100 to 1,123 s each on 16 vCPUs (AMD EPYC, Intel Xeon).", "HSE06 single point, 4 runs (163 atoms): 363 to 443 s each on 16 vCPUs (AMD EPYC)."]}